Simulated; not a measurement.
{"formula": "Rb2KPbCl6", "space_group": "P2_1/c", "property": "Bader charges", "method": {"name": "r²SCAN+rVV10, with Bader's analysis of the density", "program": "our DFT code", "known_error": "In our tests on over 100 crystals, our DFT code's and VASP's mean charges of an element differed by 0.01 e in the median, and by about 0.3 e at most, in perchlorates, where our DFT code's match a calculation with all the electrons."}, "notes": ["A Bader charge is not an oxidation state: in a salt it's usually smaller, and in an alloy it also counts how the atoms share the space.", "Our own script averages the atoms' charges, and gives any maximum of the density on a bond between two like atoms of a non-metal or metalloid to those atoms.", "The values leave out spin–orbit coupling.", "The remaining notes are on the crystal's structure and ground state.", "r²SCAN+rVV10 can choose the wrong magnetic order, or give one to a crystal that really has none."], "caution": "The crystal's structure or ground state is in some doubt; see the notes after the results.", "values": {"mean_charges_e": {"Rb": 0.87, "K": 0.85, "Pb": 1.5, "Cl": -0.68}, "mean_basin_volumes_Å3": {"Rb": 28.9, "K": 20.5, "Pb": 19.9, "Cl": 36.6}}, "structure": {"cell": {"a": 7.395, "b": 8.079, "c": 13.013, "beta": 123.77}, "sites": [["Rb", "4e", 0.218, 0.0838, 0.7504], ["K", "2a", 0, 0, 0], ["Pb", "2d", 0.5, 0, 0.5], ["Cl", "4e", 0.148, 0.1756, 0.4494], ["Cl", "4e", 0.2734, 0.7123, 0.4415], ["Cl", "4e", 0.3767, 0.0358, 0.264]], "relaxed_in": "r²SCAN+rVV10", "starting_structure": "a calculated one from the Alexandria database"}, "ground_state": {"method": "r²SCAN+rVV10", "program": "our DFT code", "energy_above_hull_meV_per_atom": 52, "magnetic_order": "antiferromagnetic", "kind_of_order_is_decided_in_this_method": false}, "notes_on_the_results": {"notes": ["The remaining notes are on the crystal's structure and ground state.", "The magnetic order is undecided, since the lowest states are too close to rank with confidence. The spins lie 7.4 Å or more apart and hardly couple, so they would be paramagnetic at all but the lowest temperatures.", "The gap depends on the order: in r²SCAN+rVV10 and on the same k-points, another state, with a net moment of 1.0 μB per formula unit, has a gap that is 0.19 eV narrower.", "The ground state's band edges weren't searched for again with spin–orbit coupling, so its gap with that may be too wide.", "In r²SCAN+rVV10, a gap as narrow as this crystal's is often half the real one, or less.", "By the formula's charges, its Pb has a partly filled s shell, so in the real crystal those ions may split into two valences, and have no moments. In our tests the lowest forms of BaBiO₃, SrBiO₃ and BiO₂ had two Bi sites and no moments."]}, "run_times": {"this_property": ["Our DFT code, r²SCAN+rVV10 single point with Bader charges (40 atoms, 32 k-points, spin-polarised): 87 s on 16 vCPUs (Intel Xeon)."]}}